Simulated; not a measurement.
{"formula": "Mg5Pt", "space_group": "P-62m", "property": "Bader charges", "method": {"name": "r²SCAN, with Bader's analysis of the density", "program": "our DFT code", "known_error": "In our tests on over 100 crystals, our DFT code's and VASP's mean charges of an element differed by 0.01 e in the median, and by about 0.3 e at most, in perchlorates, where our DFT code's match a calculation with all the electrons."}, "notes": ["Sites are numbered by element in the order of the structure's list, and are given only where an element's atoms differ by 0.05 e or more.", "A Bader charge is not an oxidation state: in a salt it's usually smaller, and in an alloy it also counts how the atoms share the space.", "Our own script averages the atoms' charges, and gives any maximum of the density on a bond between two like atoms of a non-metal or metalloid to those atoms.", "Electrons between the atoms, as in an electride, count as an atom's unless the density has a maximum there.", "The values leave out spin–orbit coupling."], "structure": {"cell": {"a": 5.243, "c": 4.76}, "sites": [["Mg", "2c", "1/3", "2/3", 0], ["Mg", "3g", 0.3105, 0, 0.5], ["Pt", "1a", 0, 0, 0]], "relaxed_in": "r²SCAN", "starting_structure": "a calculated one from the Alexandria database"}, "values": {"mean_charges_e": {"Mg": 1.35, "Pt": -4.62}, "charges_of_unlike_sites_e": {"Mg1": 1.42, "Mg2": 1.3}, "mean_basin_volumes_Å3": {"Mg": 8.1, "Pt": 54.0}, "electrons_outside_the_atoms_per_formula_unit": 2.11}, "ground_state": {"method": "r²SCAN", "program": "our DFT code", "energy_above_hull_meV_per_atom": 83, "magnetic_order": "none"}, "notes_on_the_results": {"notes": ["The density has maxima away from the nuclei, whose 2.11 electrons per formula unit belong to no atom.", "The basins leave out 17% of the cell, where the density is under 0.001 electrons per bohr³ or belongs to no atom."]}, "run_times": {"this_property": ["Our DFT code, r²SCAN single point with Bader charges (6 atoms, 1,100 k-points): 26 s on 4 vCPUs (AMD EPYC)."]}}